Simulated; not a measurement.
{"formula": "NiCoP2O7", "space_group": "C2", "property": "band gap", "method": {"name": "HSE06, without phonons or spin–orbit coupling", "program": "dft", "known_error": "In our tests on 44 magnetic insulators of 3d metals, HSE06 missed the measured gap, mostly an edge of absorption, by 0.7 eV on average, and was usually too wide."}, "notes": ["Whether the gap is direct is judged in the zone of the magnetic cell, which is twice as large as the crystal's primitive cell and folds its bands.", "Excitations within a partly filled d shell can absorb light far below this gap.", "The remaining notes are on the crystal's structure and ground state.", "r²SCAN+U can choose the wrong magnetic order, or give one to a crystal that really has none."], "structure": {"cell": {"a": 6.482, "b": 8.319, "c": 4.476, "beta": 103.02}, "sites": [["Ni", "2a", 0, 0, 0], ["Co", "2a", 0, 0.3722, 0], ["P", "4c", 0.2176, 0.6813, 0.4059], ["O", "2b", 0, 0.6611, 0.5], ["O", "4c", 0.1223, 0.1854, 0.2865], ["O", "4c", 0.2175, 0.8362, 0.2264], ["O", "4c", 0.2354, 0.5313, 0.2165]], "relaxed_in": "r²SCAN+U (U = 2.4 eV on Ni and 2.3 eV on Co)", "starting_structure": "a calculated one from the Open Quantum Materials Database"}, "values": {"band_gap_eV": 4.9, "gap_type": "indirect, but nearly direct", "least_direct_gap_eV": 4.92, "sizes_of_the_largest_moments_within_atomic_spheres_μB": {"Co": 2.65, "Ni": 1.75}}, "ground_state": {"method": "r²SCAN+U", "program": "dft", "energy_above_hull_meV_per_atom": 10, "band_gap_eV": 3.75, "magnetic_order": "antiferromagnetic"}, "run_times": {"this_property": ["HSE06 single point with band energies (22 atoms, 24 k-points, bands at 5 k-points, spin-polarised): 55 s on 16 vCPUs (AMD EPYC)."]}}